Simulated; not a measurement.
{"formula": "Fe3VSe4", "space_group": "P-4", "property": "magnetic ordering temperature, exchange couplings and magnons", "method": {"name": "r²SCAN linear response, with a classical Monte Carlo", "program": "The DFT code and UppASD 6.0.2"}, "notes": ["These values belong to the calculated collinear order, which may well not be the real one, and another order would have others.", "The spins are turned slightly, with all the electrons free to relax, and the energy is mapped on E = −Σ J e·e over pairs of unit vectors, so a positive J favours parallel spins.", "The model leaves out anisotropy, which can hold a collinear order against a small gain.", "The Curie–Weiss temperature is much rougher than an ordering temperature, and can have the wrong sign where couplings compete.", "A coupling's neighbours are the number of such pairs that an atom of its first site has, on average.", "With the same couplings, quantum spins S would have mean-field and Curie–Weiss temperatures (S + 1)/S times as large as these classical ones.", "An element's sites are numbered as they come in the structure.", "The remaining notes are on the crystal's structure and ground state.", "r²SCAN's large moments can open a gap in a chalcogenide or pnictide of Fe, Co or Ni that is really a metal, as FeSe is, though a real gap may also be over twice as wide.", "r²SCAN can choose the wrong magnetic order, or give one to a crystal that really has none.", "r²SCAN puts the magnetic metals Cr, Fe and Co too low in energy beside many of their compounds, so this crystal's energy above the hull may be too high."], "caution": "Some of these results are doubtful; see the notes after them.", "structure": {"cell": {"a": 5.622, "c": 5.529}, "sites": [["Fe", "1a", 0, 0, 0], ["Fe", "2g", 0, 0.5, 0.4799], ["V", "1b", 0, 0, 0.5], ["Se", "4h", 0.2412, 0.2599, 0.7491]], "relaxed_in": "r²SCAN", "starting_structure": "a calculated one from the Alexandria database"}, "values": {"neel_temperature_K": null, "mean_field_temperature_K": null, "curie_weiss_temperature_K": 27, "model_keeps_the_order": false, "magnon_bandwidth_meV": null, "mean_spins_with_what_they_induce_μB": {"Fe2": 2.46, "Fe1": 2.48}, "chief_couplings": [{"pair": "Fe2–Fe1", "distance_Å": 3.87, "neighbours": 2, "spins": "parallel", "J_meV": 12.9}, {"pair": "Fe2–Fe1", "distance_Å": 4.02, "neighbours": 2, "spins": "opposed", "J_meV": -3.8}, {"pair": "Fe2–Fe1", "distance_Å": 6.91, "neighbours": 2, "spins": "opposed", "J_meV": -1.9}, {"pair": "Fe2–Fe1", "distance_Å": 6.91, "neighbours": 2, "spins": "opposed", "J_meV": -1.1}, {"pair": "Fe2–Fe2", "distance_Å": 3.98, "neighbours": 4, "spins": "opposed", "J_meV": 3.1}, {"pair": "Fe2–Fe2", "distance_Å": 5.62, "neighbours": 2, "spins": "parallel", "J_meV": 12.3}, {"pair": "Fe2–Fe2", "distance_Å": 5.62, "neighbours": 2, "spins": "parallel", "J_meV": -2.2}, {"pair": "Fe1–Fe1", "distance_Å": 5.53, "neighbours": 2, "spins": "opposed", "J_meV": 11.2}, {"pair": "Fe1–Fe1", "distance_Å": 5.62, "neighbours": 4, "spins": "parallel", "J_meV": -2.4}]}, "ground_state": {"method": "r²SCAN", "program": "dft", "energy_above_hull_meV_per_atom": 70, "magnetic_order": "antiferromagnetic"}, "notes_on_the_results": {"notes": ["In this calculation it is an insulator.", "All of one atom's couplings add up to: Fe2 +43.2, Fe1 +53.0 meV. In such a sum each counts as positive where it favours this order. The model fades them out between 7 and 14 Å, and each sum is of the faded ones, though the chief couplings are given whole. In the model, parallel spins lie 20 meV per spin above this order, with the structure held.", "Cooled in UppASD, the model ends in a spiral or canted state, 6.3 meV per spin below this order. That gain is 21.3% of the cooled state's energy. In that state the Fe2–Fe1 pairs at 3.87 Å that are parallel in this order have a mean cosine of +0.43, and the Fe2–Fe2 pairs at 5.62 Å that are parallel in this order have a mean cosine of 0.00.", "In a classical Monte Carlo (UppASD) the cooled state orders at 148 K, against 239 K in mean field. Since that state isn't the collinear order that was calculated, neither of its temperatures is given as a value. Couplings from small turns may not hold so far from the calculated order, so they suggest only that turning some spins would lower it.", "The response is on a k-mesh of 72 points, with a smearing of 0.05 eV.", "For Cr, Mn, Fe and Ni, r²SCAN's couplings are usually too strong (judging by Alaei et al., arXiv:2504.15764). Classical spins order too low, which partly hides that in the temperature.", "The remaining notes are on the crystal's structure and ground state.", "The crystal's relaxation began in space group P-43m with 8 atoms in the primitive cell, and didn't keep that symmetry.", "Against the structure on which the magnetic orders were first compared, the lowest one's relaxation strains the crystal by up to 1.7% and shifts atoms by up to 0.11 Å."]}, "run_times": {"this_property": ["r²SCAN single point (16 atoms, 75 k-points, spin-polarised, light settings): 35 s on 4 vCPUs (AMD EPYC).", "r²SCAN single point with exchange couplings (16 atoms, 72 k-points, spin-polarised): 14 min on 16 vCPUs (Intel Xeon).", "UppASD, classical Heisenberg Monte Carlo temperature scan with the model's ground state (6 spins and 584 couplings per cell, supercells of some thousands of spins): 2.8 min on 2 vCPUs (AMD EPYC).", "Together these used 3.9 vCPU-hours."]}}